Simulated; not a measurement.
{"property": "capture of carriers at a defect's level", "host": "β-Ga₂O₃", "formula": "Ga2O3", "space_group": "C2/m", "defect": "Li on a site of Ga next to a vacancy of O", "symbol": "Li_Ga–v_O", "level": "(-1/-2)", "lies_on": "site 1 of O's 3 kinds (3 Ga at a mean 1.91 Å in the crystal) and site 2 of Ga's 2 kinds (6 O at a mean 2.00 Å in the crystal)", "method": "Every value is calculated by DFT, and not measured, in our plane-wave PAW DFT code. Each is under its method's name: the screened hybrid HSE06; DD-r²SCAN, which is r²SCAN with a share of 1/ε∞ = 0.265 of unscreened exact exchange; the middle-range hybrid HISS; or plain r²SCAN, whose gap is too narrow. The cell has 170 sites, on r²SCAN's lattice, with one mean-value k-point and smooth cutoffs centred on 510 eV (HSE06 and HISS) and 540 eV (DD-r²SCAN and r²SCAN). Each charge's start came from a search of many sites, shapes and spins in r²SCAN and HSE06, on an earlier build. HSE06 relaxed those starts. To find two states that a downhill path joins, one charge's structure is then given the other charge and relaxed. Each method relaxed both states at those spins, and followed each along the line through the minima, with closed shells kept unpolarised. Lower electronic states were searched for at both minima's structures, and not at the other points. The points take a looser SCF tolerance than the default, which moved a test's energy by under 0.2 meV. Where the carrier leaves its orbital on the defect, the difference of the two curves is extended as a straight line. Levels have Kumagai and Oba's correction (Phys. Rev. B 89, 195205), and count from that method's own band edges. The ions beyond the cell are added, as a second vibration that a point charge displaces, to the relaxation energies, Huang–Rhys factors, light, barriers and cross-sections. Cross-sections follow Alkauskas, Yan and Van de Walle (Phys. Rev. B 90, 075202), on each method's anharmonic curves. All take HSE06's electron–phonon coupling with the bands within 26 meV of the edge, uncorrected for the cell's charge, and a point charge's Sommerfeld factor at HSE06's harmonic mean mass. That analysis is by our own code. There is no spin–orbit coupling, dispersion term, vibrational entropy or narrowing of the gap by vibrations.", "lab_check": {"result": "This kind missed most of the marks that were set before it was compared with measurements. Only its levels passed. The figures are HSE06's, mostly for Si, Ge and GaN, and no gate oxide or silicon nitride was checked.", "levels": "Passed in HSE06 and DD-r²SCAN, and missed in the other two. 55 of 57 were found, and missed by 0.13 eV on average (10% of the gap), and by up to 0.67. DD-r²SCAN's missed by 0.13, HISS's by 0.18 and r²SCAN's by 0.28. Differences within a host missed by 0.14 eV, which is 90% of their mean size, though those over 0.2 eV had the right sign in 93% of pairs. The only three in oxides (Ga₂O₃ and ZnO) were all about 0.4 eV too shallow (34 to 71% of their depth). HSE06's gaps of GaN and AlN are 8% too narrow, and the other hybrids' 5 to 16% too wide. Oxides' gaps may be further off.", "relaxation_energies": "Missed. 20 were too large by 0.17 eV on average (53% of the measured mean), as an offset and not a factor, and the other hybrids' were larger still. In GaN about 0.07 eV of that comes from how the measured ones are defined. Changes within a host were good to 28%, and those over 0.1 eV had the right sign in 96% of pairs. Ten phonon energies were 37% too low, largely as they leave out the ions beyond the cell.", "light": "Missed. All 16 energies were too low, by 0.45 eV on average (17%; DD-r²SCAN's missed by 12% and HISS's by 11%) and by up to 1.3 in ZnO, though changes over 0.2 eV within a host all had the right sign. Ten widths in GaN were within 11% on average, but their order was unreliable.", "cross_sections": "Missed badly. 30 of 44 got a value. The 16 that release under three times their relaxation energy were off by a median factor of 10, and by up to 10⁵. The other 14 were off by a median factor of about 6,000, and by up to 10¹⁰ or more, nearly all too low, as were all 7 at attractive centres.", "barriers": "Missed. The cross-sections' own had a value for only 11, which missed by 0.02 eV on average, or as much as their size. Of the 16 classical barriers on the curves, 8 were under 0.1 eV, and the rest were 0.12 to 2.3 eV. So a high barrier or a small cross-section here doesn't show that the real capture is slow."}, "known_error": "A random sample, of 69 levels of 25 defects, was repeated in HSE06 in a cell about twice as large, at one k-point. In gaps over 2 eV the levels moved by 0.3% of the gap on average, the relaxation energies by 1.5% of their mean and the barriers by 5% of theirs. In narrower gaps those were 1.3%, 7% and 27%, the last mostly in a few cases. Cross-sections typically moved under twofold, but at worst by over 10⁵ (in Ge). By the later, fuller set of those repeats, about one in nine distances between the minima, and one in seven Huang–Rhys factors, moved by 10% or more. Searching 26 crossings in all coordinates changed their barriers by about 20% of their mean, and lowered 5 by over 0.1 eV. In a small cell, VASP's HSE06 repeated 172 sums of the two relaxation energies to 0.3% of their mean in the wider gaps, and to 0.5% in the narrower. In one more it ended in another electronic state, and was 55% higher. A barrier that rests on an extended curve is rough. Searching 61 defects again, with three times the random moves, found a lower state at 7 of their 183 stable charges (4%).", "definitions": "Q is the mass-weighted distance along the straight line from the higher charge's minimum (x = 0) to the lower's (x = 1). A charge's relaxation energy is its energy at the other's structure above its own minimum. Its phonon energy is from the cell's curvature along Q about that minimum, and its Huang–Rhys factor counts the phonons in its relaxation. A barrier on the curves is the least classical energy at which the two states meet, with the carrier at its band's edge. Tunnelling or a crossing off the line can make a real activation energy far lower, and a repulsive centre's field adds to it. Marcus's is (released − λ)²/4λ, for the mean relaxation energy λ, where the two are within twofold. A capture is inverted if it releases more than the final charge's relaxation energy. Light's energies are vertical ones, between the level and that band's edge. They're given where they lie in the gap and both charges keep the carrier on the defect, and don't show that it glows. A width is at half height, for a Gaussian. It takes one vibration along the line for all those in the cell, and so is narrower than they would give wherever soft and stiff ones both take part. A cross-section is for direct capture by many phonons alone, into one final structure, and is the coefficient over √(3kT/m), with the density-of-states mass. It leaves out capture through excited or hydrogen-like states, other vibrations, Auger capture and light, so a real one can be far larger. The carrier is taken to be in its band, though many oxides trap holes by themselves. A host's atom between the sites, with an empty site beside it, has sometimes just swung aside by about 1 Å, with its bonds whole. A small v is a vacancy.", "notes_with_values_in_HSE06_unless_they_name_another_method": ["In this host HSE06 traps a hole with no defect, about 0.24 eV from its band's edge. So a defect binds one only by as much as its level is deeper than that.", "Some of these results are doubtful; see the notes after them."], "band_gap_eV": {"HSE06": 4.21, "DD-r²SCAN": 5.54, "HISS": 5.39, "r²SCAN": 3.02}, "level_above_valence_band_eV": {"HSE06": 3.51, "DD-r²SCAN": 4.38, "HISS": 4.28, "r²SCAN": 2.62}, "distance_between_the_minima_u½Å": {"HSE06": 5.77, "DD-r²SCAN": 6.04, "HISS": 6.33, "r²SCAN": 5.54}, "longest_move_of_an_atom_Å": {"HSE06": 0.59, "DD-r²SCAN": 0.62, "HISS": 0.66, "r²SCAN": 0.56}, "part_of_each_relaxation_energy_from_ions_beyond_the_cell_eV": 0.3, "states": [{"charge": -1, "net_spin_μB": 1, "structure_in_HSE06": "One Li lies on a 6-fold site of Ga, with 5 O at 1.93 to 2.25 Å. A 3-fold site of O is empty, 2.18 Å from the Li.", "relaxation_energy_eV": {"HSE06": 1.86, "DD-r²SCAN": 2.06, "HISS": 2.18, "r²SCAN": 1.65}, "phonon_energy_meV": {"HSE06": 25, "DD-r²SCAN": 26, "HISS": 27, "r²SCAN": 24}, "Huang_Rhys_factor": {"HSE06": 66.0, "DD-r²SCAN": 71.0, "HISS": 73.0, "r²SCAN": 60.0}}, {"charge": -2, "net_spin_μB": 0, "structure_in_HSE06": "One Li lies on a 6-fold site of Ga, with 5 O at 1.95 to 2.18 Å. A 3-fold site of O is empty, 2.18 Å from the Li. Of the host's other atoms, these have drawn together: Ga–Ga from 3.30 to 2.65 Å.", "relaxation_energy_eV": {"HSE06": 1.31, "DD-r²SCAN": 1.41, "HISS": 1.53, "r²SCAN": 1.16}, "phonon_energy_meV": {"HSE06": 23, "DD-r²SCAN": 23, "HISS": 24, "r²SCAN": 23}, "Huang_Rhys_factor": {"HSE06": 47.0, "DD-r²SCAN": 51.0, "HISS": 54.0, "r²SCAN": 42.0}}], "electron_capture": {"reaction": "Li_Ga–v_O(-1) + e⁻ → Li_Ga–v_O(-2)", "centre": "repulsive", "energy_released_eV": {"HSE06": 0.7, "DD-r²SCAN": 1.16, "HISS": 1.12, "r²SCAN": 0.4}, "barrier_on_the_curves_eV": {"DD-r²SCAN": 0.02, "HISS": 0.06}, "Marcus's_barrier_eV": {"HSE06": 0.12, "DD-r²SCAN": 0.05, "HISS": 0.07, "r²SCAN": 0.18}, "absorbed_light_that_frees_the_carrier_eV": {"HSE06": 2.55, "DD-r²SCAN": 3.22, "HISS": 3.3, "r²SCAN": 2.05}, "direct_multiphonon_cross_section_at_300_K_cm²": {"HSE06": 1.4e-16, "DD-r²SCAN": 9.6e-15, "HISS": 2.7e-15, "r²SCAN": 6.6e-18}, "its_range_among_the_hybrids_in_decades": 1.8, "in_HSE06": {"coupling_eV_per_u½Å": 0.11, "coupling_taken_at": "Li_Ga–v_O(-2)", "Sommerfeld_factor_at_300_K": 0.029, "coefficient_at_300_K_cm³_per_s": 3.3e-09, "cross_section_cm²": {"150 K": 4.5e-18, "450 K": 6.8e-16}, "its_activation_energy_near_300_K_eV": 0.11}}, "hole_capture": {"reaction": "Li_Ga–v_O(-2) + h⁺ → Li_Ga–v_O(-1)", "centre": "attractive", "energy_released_eV": {"HSE06": 3.51, "DD-r²SCAN": 4.38, "HISS": 4.28, "r²SCAN": 2.62}, "barrier_rests_on_an_extended_curve_in": "HSE06, DD-r²SCAN and r²SCAN", "Marcus's_barrier_eV": {"HSE06": 0.59, "DD-r²SCAN": 1.01, "HISS": 0.79, "r²SCAN": 0.26}, "emitted_light_eV": {"HSE06": 1.65, "DD-r²SCAN": 2.32, "HISS": 2.09, "r²SCAN": 0.97}, "its_width_at_0_K_eV": {"HSE06": 0.52, "DD-r²SCAN": 0.54, "HISS": 0.54, "r²SCAN": 0.49}, "doubts_on_the_cross_section": "An attractive centre often captures much faster through its hydrogen-like states.", "direct_multiphonon_cross_section_at_300_K_cm²": {"HSE06": 1.1e-19, "DD-r²SCAN": 2e-24, "HISS": 2.3e-22, "r²SCAN": 1e-15}, "its_range_among_the_hybrids_in_decades": 4.7, "in_HSE06": {"coupling_eV_per_u½Å": 0.0074, "coupling_taken_at": "Li_Ga–v_O(-1)", "Sommerfeld_factor_at_300_K": 56.0, "coefficient_at_300_K_cm³_per_s": 6.6e-13, "cross_section_cm²": {"150 K": 1.5e-20, "450 K": 8.2e-19}, "its_activation_energy_near_300_K_eV": 0.11}}, "agreement_between_methods": {"the_level_lies": {"in the gap's upper half": "HSE06, DD-r²SCAN, HISS and r²SCAN"}, "the_lower_barrier_on_the_curves_is": {"the electron's": "HSE06, DD-r²SCAN and HISS", "neither, within 0.05 eV or both too high": "r²SCAN"}, "the_electron's_capture_is": {"not inverted": "HSE06, DD-r²SCAN, HISS and r²SCAN"}, "the_hole's_capture_is": {"inverted": "HSE06, DD-r²SCAN, HISS and r²SCAN"}, "range_of_λ_among_the_hybrids_as_percent_of_its_mean": 16}, "atoms_in_HSE06": {"orbital_that_takes_the_carrier": "By Löwdin's projections at x = 0.4 and one k-point, which can make like atoms differ, it has 41% on Ga1 (mostly p), 14% on Ga2 (mostly p) and 6% on O7 (mostly p), and 5% on the half of the atoms that is furthest from the defect.", "bonds_and_near_distances_that_change_most_Å_from_-1_to_-2": ["Ga1–Ga2 3.484 → 2.652", "O10–Ga2 1.943 → 2.530", "Ga2–Li1 3.361 → 3.018", "Ga1–Li1 3.453 → 3.269", "O10–Ga4 2.094 → 1.986", "Ga1–O9 1.898 → 2.005", "Ga2–O5 1.925 → 2.017", "Ga3–O10 2.032 → 1.946", "O6–Ga2 1.913 → 1.981"], "shortest_distances_between_a_vacancy's_neighbours_Å": ["Ga–Ga 3.48 → 2.65 (3.30 in the perfect crystal)", "Ga–Li 3.36 → 3.02 (3.04 in the perfect crystal)", "Ga–Li 3.45 → 3.27 (3.30 in the perfect crystal)"], "columns": "atom | place at x = 0, in Å from the defect's middle | move to x = 1, in Å | moments at x = 0 and 1, in μB | Bader charges likewise", "nearest_atoms": ["Li1 | -0.20 -0.86 0.64 | -0.01 0.01 0.01 | 0.03 0.00 | 0.90 0.90", "Ga1 | -0.23 0.85 -2.36 | 0.03 0.07 0.26 | 0.47 0.00 | 1.37 1.16", "O1 | -2.06 -0.65 0.14 | -0.03 0.00 0.02 | 0.01 0.00 | -1.35 -1.36", "O2 | 0.30 -2.27 -0.67 | -0.01 0.00 0.01 | 0.01 0.00 | -1.37 -1.37", "O3 | -0.30 -2.32 1.99 | 0.00 0.00 0.01 | 0.00 0.00 | -1.36 -1.36", "O4 | 1.78 -0.64 1.26 | 0.02 -0.02 0.01 | 0.00 0.00 | -1.37 -1.37", "Ga2 | -0.22 2.50 0.71 | 0.11 -0.36 -0.46 | 0.08 0.00 | 1.97 1.59", "O5 | -0.31 0.99 1.91 | 0.01 -0.04 -0.03 | 0.01 0.00 | -1.35 -1.35", "O6 | -2.04 2.37 0.16 | -0.03 -0.01 0.01 | 0.01 0.00 | -1.34 -1.34", "O7 | -1.26 2.36 -2.70 | -0.01 0.01 -0.04 | 0.07 0.00 | -1.33 -1.34", "O8 | -1.24 -0.66 -2.71 | 0.03 0.07 0.06 | 0.06 0.00 | -1.32 -1.33", "O9 | 1.08 0.86 -3.73 | -0.01 0.02 0.08 | 0.05 0.00 | -1.34 -1.35", "O10 | -0.32 3.96 1.98 | 0.02 0.04 -0.02 | 0.00 0.00 | -1.35 -1.34", "Ga3 | 1.60 3.92 2.64 | -0.06 -0.02 -0.05 | 0.00 0.00 | 2.04 2.04", "Ga4 | -0.15 5.46 0.52 | -0.01 -0.08 0.01 | 0.00 0.00 | 2.04 2.05"]}, "curves_in_HSE06": {"columns": "x | Q in u½Å | the cell's energy in eV above its own minimum, of Li_Ga–v_O(-1) | of Li_Ga–v_O(-2). Brackets mark a point that the curve leaves out, as one charge's electrons are changing their state there or before it, and a dash one that wasn't obtained.", "points": ["-0.74 | -4.25 | 2.674 | (4.287)", "-0.59 | -3.41 | 1.463 | (3.031)", "-0.43 | -2.48 | 0.652 | (2.135)", "-0.27 | -1.55 | 0.219 | (1.573)", "0.00 | 0.00 | 0.000 | 1.012", "0.20 | 1.15 | 0.083 | 0.725", "0.40 | 2.31 | 0.294 | 0.474", "0.60 | 3.46 | 0.606 | 0.248", "0.80 | 4.62 | 1.022 | 0.073", "1.00 | 5.77 | 1.560 | 0.000", "1.29 | 7.44 | 2.618 | 0.228", "1.45 | 8.39 | (3.384) | 0.642", "1.63 | 9.41 | – | 1.454", "1.79 | 10.35 | – | 2.668"]}, "host_crystal": {"primitive_cell_Å": ["0.0000 3.0398 0.0000", "-1.3888 0.0000 5.6410", "6.1283 -1.5199 0.0022"], "supercell_matrix": [[-2, -2, -1], [-4, 1, 0], [1, -1, -2]], "nearest_image_Å": 12.6, "means_over_directions_in_r²SCAN": {"optical_permittivity": 3.78, "static_permittivity": 11.0, "mean_longitudinal_optical_phonon_meV": 80}, "masses_of_one_band_and_valley_in_HSE06": {"electron": {"density_of_states": 0.27, "harmonic_mean": 0.27}, "hole": {"density_of_states": 3.7, "harmonic_mean": 3.6}}}, "notes_on_the_results": {"notes_with_values_in_HSE06_unless_they_name_another_method": ["Li_Ga–v_O(-1) is never the lowest charge (a negative U), by at least 0.68 eV: 0 and -2 are equal at 3.57 eV from the valence band's edge, though their lowest states and its own aren't all on one kind of site.", "This Li_Ga–v_O(-2) lies 0.62 eV above the lowest that was found at that charge, which lies on site 2 of Ga's 2 kinds (6 O at a mean 2.00 Å in the crystal) and site 3 of O's 3 kinds (3 Ga at a mean 1.87 Å in the crystal). The level between the two charges' lowest states, which needs a change of site, is at 2.89 eV from the valence band's edge.", "In DD-r²SCAN and HISS an atom moves by over 0.6 Å, so one straight vibration describes the change only roughly."]}, "run_times": ["HSE06 relaxation and search for lower electronic states in our DFT code, 4 runs (169 atoms): 21 to 34 s each on one H100.", "HSE06 in our DFT code: both charges' relaxations, the points of both curves, and the searches for lower electronic states (169 atoms): 174 s on one H100.", "HSE06 relaxation of the perfect supercell, and band edges in the primitive cell, in our DFT code (170 atoms): 19 s on one H200.", "HSE06 electron–phonon couplings with the band edges in our DFT code (169 atoms): 166 s on one H100.", "DD-r²SCAN in our DFT code: both charges' relaxations, the points of both curves, and the searches for lower electronic states (169 atoms): 255 s on one H100.", "DD-r²SCAN relaxation of the perfect supercell, and band edges in the primitive cell, in our DFT code (170 atoms): 17 s on one H200.", "HISS in our DFT code: both charges' relaxations, the points of both curves, and the searches for lower electronic states (169 atoms): 253 s on one H100.", "HISS relaxation of the perfect supercell, and band edges in the primitive cell, in our DFT code (170 atoms): 51 s on one H200.", "r²SCAN in our DFT code: both charges' relaxations, the points of both curves, and the searches for lower electronic states (169 atoms): 1,053 s on 32 vCPUs (AMD EPYC 9755).", "r²SCAN relaxation of the perfect supercell, and band edges in the primitive cell, in our DFT code (170 atoms): 20 s on 32 vCPUs (AMD EPYC)."]}